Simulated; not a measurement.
{"formula": "KH", "space_group": "Fm-3m", "property": "dielectric response", "method": {"name": "r²SCAN perturbation theory, at 0 K", "program": "dft", "known_error": "In our tests against measurements, in r²SCAN, electronic permittivities of main-group and closed-shell compounds were typically 4% too high (65 crystals), and static ones under 20 were 4% off (85, mostly measured at room temperature)."}, "notes": ["The indices and the reflectance, at normal incidence, hold well below the gap and above the vibrations, and the polarisability is by Clausius and Mossotti's relation.", "The listed frequencies are harmonic, at Γ and transverse, with each degenerate set given once. Stability away from Γ wasn't calculated.", "The remaining notes are on the crystal's structure and ground state.", "The gap in r²SCAN is typically 20 to 30% too narrow, by our tests."], "caution": "The crystal's structure or ground state is in some doubt; see the notes after the results.", "structure": {"cell": {"a": 5.658}, "sites": [["K", "4a", 0, 0, 0], ["H", "4b", 0.5, 0.5, 0.5]], "relaxed_in": "r²SCAN", "starting_structure": "a measured one from the Crystallography Open Database"}, "values": {"static_permittivity": 7.12, "electronic_permittivity": 2.57, "ionic_permittivity": 4.54, "refractive_index": 1.6, "principal_refractive_indices": [1.605, 1.605, 1.605], "birefringence": 0.0, "reflectance_below_the_gap": 0.054, "electronic_polarisability_Å3_per_formula_unit": 3.72, "static_permittivity_tensor": [[7.12, 0, 0], [0, 7.12, 0], [0, 0, 7.12]], "electronic_permittivity_tensor": [[2.57, 0, 0], [0, 2.57, 0], [0, 0, 2.57]], "born_charges_e": [{"site": "K", "mean": 0.97}, {"site": "H", "mean": -0.97}], "infrared_active_frequencies_cm-1": [480], "permittivity_that_each_adds": [4.54], "other_optical_frequencies_cm-1": [], "highest_polar_longitudinal_frequency_cm-1": 798}, "measured": ["Measured: refractive index 1.453 (cubic, at 589 nm)."], "ground_state": {"method": "r²SCAN", "program": "dft", "energy_above_hull_meV_per_atom": 0, "magnetic_order": "none"}, "notes_on_the_results": {"notes": ["The ions' part of the static permittivity comes from the vibration at 480 cm⁻¹, whose kinetic energy is 97% H.", "The structure's symmetry forbids piezoelectricity.", "The remaining notes are on the crystal's structure and ground state.", "Learned potentials relaxed some other structures of this formula and put them higher, and DFT didn't calculate them, so one may still be lower."]}, "run_times": {"this_property": ["r²SCAN DFPT Γ-point phonons, permittivity and Born charges with their ground state (2 atoms, 6×6×6 k-mesh, further k-points of its own for the field's response): 10 s on 4 vCPUs (Intel Xeon)."]}}